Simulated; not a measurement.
{"formula": "TiPdPt14", "space_group": "P4/mmm", "property": "orbital make-up of the electronic states", "method": {"name": "r²SCAN, with Löwdin's projections of the states", "program": "our DFT code", "known_error": "In our tests on 61 crystals, our DFT code and VASP agreed within 0.05 eV on a centre and 1 point on a share nine times in ten, but another choice of orbitals often changes a share by 10 to 60% of itself, and typically moves a centre by 0.1 eV, or by 0.3 for an early metal's d and 0.7 for a metal's p."}, "notes": ["Our DFT code projects the states on free atoms' orbitals, made orthogonal by Löwdin's method, and our own script averages over energy, so counts and shares are approximate.", "A shell's centre is the mean energy of the middle 80% of its filled states, over all its element's atoms, and its marks are the means around their 10% and 90% points. Its count includes its share of the bonds, so a formally empty shell has one too.", "Energies are from the Fermi level, and states are counted down to −12 eV, or −17 for Ti 3d. A shell may have gaps between its marks, so its centre is a mean and needn't be a level. Weight in a distant band can pull a mark far out, and the centre too.", "Densities of states are of both spins, and are converged to about 5%, except beside narrow peaks and in dips. Those at the Fermi level are averaged over about 0.1 eV, so beside a steep edge they take in its tail.", "The rest of the states lies in shells that aren't named, such as most elements' outer s, or in no orbital, as between the atoms. Most metals' empty p shells aren't projected on, so their neighbours' counts and shares take in part of that weight.", "These states are calculated without spin–orbit coupling, which would split Pt 5d."], "structure": {"cell": {"a": 5.561, "c": 7.866}, "sites": [["Ti", "1a", 0, 0, 0], ["Pd", "1c", 0.5, 0.5, 0], ["Pt", "1b", 0, 0, 0.5], ["Pt", "1d", 0.5, 0.5, 0.5], ["Pt", "2e", 0, 0.5, 0.5], ["Pt", "2f", 0, 0.5, 0], ["Pt", "8r", 0.2472, 0.2472, 0.2444]], "relaxed_in": "r²SCAN", "starting_structure": "a calculated one from the Alexandria database"}, "values": {"filled_shells": {"Ti 3d": {"electrons_per_atom": 2.7, "centre_eV": -3.05, "lower_mark_eV": -6.1, "upper_mark_eV": -0.7}, "Pd 4d": {"electrons_per_atom": 9.2, "centre_eV": -2.94, "lower_mark_eV": -5.7, "upper_mark_eV": -0.6}, "Pt 5d": {"electrons_per_atom": 8.9, "centre_eV": -3.44, "lower_mark_eV": -6.1, "upper_mark_eV": -0.7}}, "states_at_the_fermi_level_per_eV_per_atom": 1.3, "mean_states_per_eV_per_atom_in_ranges_from_the_fermi_level": {"−1.5 to 0 eV": 1.21, "−0.3 to 0 eV": 1.4, "0 to 0.3 eV": 0.99, "0 to 1.5 eV": 0.62}, "shares_at_the_fermi_level_percent": {"Pt 5d": 87, "Pd 4d": 6, "Ti 3d": 2, "the rest": 5}, "states_at_the_fermi_level_per_eV_per_atom_of_its_element": {"Ti 3d": 0.39, "Pd 4d": 1.19, "Pt 5d": 1.3}}, "ground_state": {"method": "r²SCAN", "program": "our DFT code", "energy_above_hull_meV_per_atom": 27, "magnetic_order": "none"}, "notes_on_the_results": {"notes": ["Within 1.5 eV of the Fermi level the density of states, per eV and atom and averaged over about 0.1 eV, is highest (1.44) at −0.15 eV. Within 1.5 eV of the Fermi level it is lowest (0.32) at +1.05 eV."]}, "run_times": {"this_property": ["Our DFT code, r²SCAN single point with density of states (16 atoms, 245 k-points, 1,296-point k-mesh for the density of states): 55 s on 16 vCPUs (Intel Xeon)."]}}